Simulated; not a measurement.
{"formula": "Mn4O7", "space_group": "P-1", "property": "a calculation that gave no result", "of": {"calculation": "magnetocrystalline anisotropy", "settings": {"functional": "r2SCAN", "self-consistent": false}}, "method": {"name": "magnetocrystalline anisotropy, for the crystal as relaxed in r²SCAN+U (U = 1.7 eV on Mn)", "program": "dft"}, "notes": ["The remaining notes are on the crystal's structure and ground state.", "In our tests on oxides, the gap in r²SCAN with a U missed measured ones by 0.5 eV on average, and was about as often too wide as too narrow.", "r²SCAN+U can choose the wrong magnetic order, or give one to a crystal that really has none."], "caution": "The crystal's structure or ground state is in some doubt; see the notes after the results.", "structure": {"cell": {"a": 5.331, "b": 6.894, "c": 7.22, "alpha": 61.42, "beta": 72.04, "gamma": 75.95}, "sites": [["Mn", "2i", 0.1606, 0.0947, 0.2698], ["Mn", "2i", 0.1999, 0.0922, 0.7653], ["Mn", "2i", 0.2818, 0.6308, 0.5871], ["Mn", "2i", 0.2904, 0.6316, 0.0852], ["O", "2i", 0.0052, 0.1694, 0.0324], ["O", "2i", 0.0805, 0.378, 0.2658], ["O", "2i", 0.1572, 0.7898, 0.3078], ["O", "2i", 0.2193, 0.9335, 0.5579], ["O", "2i", 0.3588, 0.3517, 0.5786], ["O", "2i", 0.3959, 0.5304, 0.8415], ["O", "2i", 0.4884, 0.8945, 0.8737]], "relaxed_in": "r²SCAN+U (U = 1.7 eV on Mn)", "starting_structure": "a calculated one from the Open Quantum Materials Database"}, "ground_state": {"method": "r²SCAN+U", "program": "dft", "energy_above_hull_meV_per_atom": 36, "magnetic_order": "ferromagnetic", "kind_of_order_is_decided_in_this_method": false}, "notes_on_the_results": {"notes": ["The anisotropy is not settled, since the spins' response to spin–orbit coupling comes out unstable. An unstable response may be the method's fault, or the calculated collinear order may be no minimum.", "The remaining notes are on the crystal's structure and ground state.", "Started from a learned potential's guess instead, DFT relaxes the crystal into another form, with space group P-1 and 10.13 Å³ per atom, which is 16 meV per atom lower.", "Another structure of this formula, one built by analogy with a form of V₄O₇, in space group P-1 too, with much the same sites, lies 14 meV per atom below the crystal."]}, "run_times": {"this_calculation": ["r²SCAN single point with force-theorem magnetic anisotropy, stopped by an error, 3 runs (22 atoms, 175 k-points, spin-polarised): 1.8 to 5.7 min each on 16 vCPUs (AMD EPYC), summing to 9.7 min."]}}